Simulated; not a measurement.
{"formula": "Sr4Pd", "space_group": "I4/mmm", "property": "optical response and colour of a metal", "method": {"name": "r²SCAN+rVV10", "program": "dft", "known_error": "In our tests on 21 metals, its reflectance near 633 nm missed the measured one by 4 percentage points in the median, but by 19 to 28 in copper, TiN and AuAl₂, and in an earlier test by 38 in VN."}, "notes": ["The spectrum is that of independent particles, without local fields or spin–orbit coupling. The free electrons' damping isn't calculated, but taken as 0.1 eV. The transitions between bands are smeared by 0.1 eV, and their lifetimes, which would smooth peaks and dips, are left out.", "A reflectance is a flat surface's at normal incidence, and the colour is that of its mirror reflection in daylight. They and ε are means over polarisations. The film is free-standing and has that mean ε, and the sunlight is AM1.5G. The sphere is far smaller than the wavelength, and a value for a range is a mean over photon energy.", "Local fields would change ε most for light polarised perpendicular to its layers.", "The lowest plasmon is taken as the first energy at which ε₁ rises through zero with an ε₂ under 2, or under 5 if that zero is sharp. The strongest peak of energy loss can lie far higher."], "structure": {"cell": {"a": 6.069, "c": 12.283}, "sites": [["Sr", "4c", 0, 0.5, 0], ["Sr", "4e", 0, 0, 0.243], ["Pd", "2a", 0, 0, 0]], "relaxed_in": "r²SCAN+rVV10", "starting_structure": "a calculated one from the Open Quantum Materials Database"}, "values": {"unscreened_plasma_energy_of_free_electrons_eV": 2.45, "least_unscreened_plasma_energy_over_polarisations_eV": 2.29, "polarisation_of_plasmon_and_onset": "along c", "lowest_plasmon_eV": 4.62, "interband_onset_eV": null, "width_of_clear_window_above_plasmon_eV": 0.0, "reflectance_percent": {"450 nm": 50, "550 nm": 68, "633 nm": 68, "650 nm": 67}, "permittivity_at_633_nm": {"ε1": -8.1, "ε2": 6.8}, "interband_ε2": {"0.5 eV": 57, "0.75 eV": 48, "1 eV": 32, "1.25 eV": 23, "1.5 eV": 11, "2 eV": 6.2, "3 eV": 2.7, "5 eV": 1.3}, "plasmonic_quality_−ε1/ε2_at_633_nm": 1.2, "colour_CIELAB": {"L*": 85, "a*": -4, "b*": 14, "C*": 15}, "sunlight_absorbed_by_an_opaque_piece_percent": 35, "daylight_through_a_10_nm_film_percent": 59, "width_of_hyperbolic_range_eV": 0.0, "absorption_of_a_small_sphere_in_water_um2_per_um3": {"400 to 700 nm": 62, "700 to 1350 nm": 6.8}, "mean_interband_ε2_from_800_to_2500_nm": 32}, "ground_state": {"method": "r²SCAN+rVV10", "program": "dft", "energy_above_hull_meV_per_atom": 7, "magnetic_order": "none"}, "notes_on_the_results": {"notes": ["The free electrons' plasma energy is 2.45 eV (2.3 across c and 2.7 along c). The plasmon is given for light polarised along c, where the crystal conducts best. With the transitions between bands, the lowest plasmon lies at 4.62 eV, where that polarisation's ε₁ rises through zero and ε₂, with the free electrons' part, is 1.7. By axis, the lowest plasmons are: 5.01 eV (a zero at 0.31 eV is too damped) across c and 4.62 eV along c.", "Up to 8 eV, the mean ε₂ of the transitions between bands has local peaks of 3.3 at 3.8 eV and 1.9 at 6.1 eV. For light polarised along c, the ε₂ of the transitions between bands is already over 1 at 0.3 eV, the lowest energy that is looked at, so no onset is given. It is over 1 at the plasmon, so no clear window, in which it would stay under 1, opens there.", "At 633 nm, depending on the polarisation, it reflects 70% across c and 63% along c, a contrast of 6 points by the unrounded values.", "Between 0.5 and 5 eV, a small sphere of it in water absorbs with its most prominent peak at 4.32 eV, where its cross-section for each volume is 111 μm² per μm³ and ε is −1.6 + 2.1i for the polarisation that absorbs most. The sphere's plasmon needs ε₁ near −3.5 and a small ε₂.", "From 0.31 eV to 0.69 eV, ε₁ is negative for one polarisation and positive for another, and that is the widest of several such stretches. But to count as hyperbolic it has to be larger in size than ε₂ in both, and no such range is 0.05 eV wide. Within that stretch it comes nearest at 0.40 eV, where ε is 9.0 + 67i across c and −20 + 77i along c."]}, "run_times": {"this_property": ["r²SCAN+rVV10 single point with independent-particle optics (5 atoms, 245 k-points, 84 empty bands): 12 min on 4 vCPUs (AMD EPYC)."]}}